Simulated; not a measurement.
{"formula": "Zr2Fe3Si4", "space_group": "Cmce", "property": "relaxed structure and formation energy", "method": {"name": "r²SCAN", "program": "dft", "known_error": "On magnetic metals in our tests, it missed measured formation enthalpies by 0.08 eV per atom and volumes by 2% on average. Its competing phases and elements may have used any of our builds. Put on one zero, their energies agreed within 0.13 meV per atom in nine of ten, but about one magnetic run in fifty ended in another state."}, "notes": ["A learned potential took the relaxation's first steps, and DFT finished it. No distortion of lower symmetry was looked for, except any that an order of spins or orbitals brings, so the crystal may be unstable against one.", "The hull is built from a list of measured and predicted phases of these elements, in the same method. Most of those were relaxed by a learned potential and then loosely by DFT, which in a few left the potential's cell as it was.", "In our tests the cohesive energies of 22 transition metals missed by 0.4 eV per atom on average, and a compound carries its elements' errors in proportion.", "The states at the Fermi level are averaged over about 0.1 eV.", "A label such as Fe1 counts that element's sites, in the structure's order.", "The formation energy is relative to ω-Zr (lower in r²SCAN than its usual form), ferromagnetic bcc Fe and diamond Si.", "Our list of phases has no other structure of this formula, so none was compared.", "r²SCAN puts the magnetic metals Cr, Fe and Co too low in energy beside many of their compounds, so one that has been made can seem unstable, most of all where that element is among its competing phases. In our tests, the formation energies of CoSb, Co₂P, Zr₂Co, HfCo₂, FeGe, FeSi and Cr₃Si lay about 0.1 to 0.2 eV per atom above measured ones, but those of Pt's alloys with Cr or Fe (CrPt₃, FePt, FePt₃ and Fe₃Pt) lay about as far below.", "r²SCAN can give a metal moments that are too large, or that the real one lacks, and can choose the wrong order."], "caution": "Some of these results are doubtful; see the notes after them.", "structure": {"cell": {"a": 5.143, "b": 14.078, "c": 6.877}, "sites": [["Zr", "8f", 0, 0.1043, 0.4017], ["Fe", "4a", 0, 0, 0], ["Fe", "8e", 0.25, 0.2704, 0.25], ["Si", "8e", 0.25, 0.4384, 0.25], ["Si", "8f", 0, 0.1746, 0.0225]], "relaxed_in": "r²SCAN", "before_relaxation": {"source": "a calculated one from the Alexandria database", "space_group": "Cmce", "cell": {"a": 5.204, "b": 13.95, "c": 6.829}, "sites": [["Zr", "8f", 0, 0.1062, 0.4013], ["Fe", "4a", 0, 0, 0], ["Fe", "8e", 0.25, 0.2702, 0.25], ["Si", "8e", 0.25, 0.4388, 0.25], ["Si", "8f", 0, 0.1775, 0.02]]}}, "values": {"formation_energy_eV_per_atom": -0.557, "energy_above_hull_meV_per_atom": 45, "cohesive_energy_eV_per_atom": 5.45, "band_gap_eV": 0.0, "states_at_fermi_level_per_eV_per_atom": 0.42, "unenhanced_sommerfeld_coefficient_mJ_per_K2_per_mol_of_atoms": 0.98, "density_g_per_cm3": 6.17, "volume_Å3_per_atom": 13.83, "magnetic_order": "antiferromagnetic", "kind_of_order_is_decided_in_this_method": false, "net_moment_μB_per_formula_unit": 0.0, "dimensions_of_bonding": 3, "is_polar": false, "nearest_neighbours_Å": {"Fe–Si": 2.32, "Zr–Si": 2.78}, "neighbours": {"Zr": "8 Si (7 at 2.78 to 2.86 and 1 at 3.22 Å), 7 Fe at 2.87 to 3.24 Å and 3 Zr (1 at 3.23 and 2 at 3.31 Å)", "Fe1": "6 Si (4 at 2.32 and 2 at 2.46 Å) and 6 Zr (4 at 3.04 and 2 at 3.13 Å) [icosahedron]", "Fe2": "5 Si (1 at 2.37, 2 at 2.40 and 2 at 2.43 Å), 2 Fe at 2.57 Å and 4 Zr (2 at 2.87 and 2 at 3.24 Å)", "Si1": "3 Fe (2 at 2.32 and 1 at 2.37 Å), 4 Si (2 at 2.57 and 2 at 2.77 Å) and 4 Zr (2 at 2.78 and 2 at 2.86 Å)", "Si2": "5 Fe (2 at 2.40, 2 at 2.43 and 1 at 2.46 Å), 2 Si at 2.77 Å and 4 Zr (1 at 2.79, 2 at 2.80 and 1 at 3.22 Å)"}, "lowest_mixture_of_other_formulas": [{"formula": "Zr4Fe4Si7", "space_group": "I4/mmm", "share_of_atoms": 0.556, "formation_energy_eV_per_atom": -0.67, "structure_is_from": "the Materials Project"}, {"formula": "ZrFe2Si2", "space_group": "I4/mmm", "share_of_atoms": 0.324, "formation_energy_eV_per_atom": -0.563, "structure_is_from": "the Materials Project"}, {"formula": "ZrFe6Si6", "space_group": "P6/mmm", "share_of_atoms": 0.12, "formation_energy_eV_per_atom": -0.388, "structure_is_by_analogy": true}], "energy_above_that_mixture_meV_per_atom": 45}, "notes_on_the_results": {"notes": ["The relaxed crystal is itself among the listed phases, one built by analogy with a form of Zr₂Ni₃Si₄.", "The magnetic order is undecided, since the lowest states are too close to rank with confidence."]}, "run_times": {"relaxation_and_ground_state": ["The learned potential PET-OMat, first guess at the structure, which DFT may not use (18 atoms): 11 s on 4 vCPUs (AMD EPYC).", "r²SCAN single point, 3 runs (18 atoms): from 17 s (200 k-points, light settings) to 28 s (48 k-points, spin-polarised) on 4 vCPUs (AMD EPYC), summing to 68 s.", "r²SCAN single point, 35 runs (spin-polarised): from 12 s (18 atoms, 160 k-points, light settings) to 2.4 min (36 atoms, 96 k-points, light settings) on 16 vCPUs, summing to 22 min.", "r²SCAN relaxation, 11 runs (spin-polarised): from 24 s (18 atoms, 160 k-points, 6 steps) to 73 s (18 atoms, 160 k-points, 10 steps) on 16 vCPUs (AMD EPYC), summing to 7.5 min.", "r²SCAN single point with band energies (36 atoms, 180 k-points, bands at 118 k-points, spin-polarised): 1.9 min on 16 vCPUs (AMD EPYC).", "Together these used 8.4 vCPU-hours."]}}